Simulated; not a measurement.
{"subject": "Diffusion of one Ru adatom on Ta(110)", "series": ["Adatoms on Ta(110), in which the adatom changes", "Ru adatoms on metals' bcc (110) faces, in which the substrate's metal changes"], "substrate": "The cell has Ta₆₄ and one adatom, in 11.41 × 11.41 Å at 109°, and is 22.5 Å high. It was cut from the bcc crystal (a = 3.294 Å in r²SCAN+rVV10), with close-packed rows along x, and its lowest 32 atoms are held. The clean slab was relaxed in each semilocal method, also from one random shake, which found nothing lower by over 0.02 eV. No other reconstruction was tried, whatever the real face does.", "method": {"r²SCAN+rVV10": "Plane-wave PAW in the DFT code, with a cutoff of 450 eV (the middle of a smooth one), 3 × 3 k-points centred on Γ, Gaussian smearing of 0.15 eV extrapolated to zero, and a dipole correction. Sites and saddles were run without spin, unless a test of each found a lower magnetic state. Each site and saddle is converged to 0.03 eV/Å on DFT's own forces, and each saddle's DFT curvature along its path is negative or nearly zero, unless a doubt says otherwise. Forces had an SCF tolerance of 1e-6 eV an atom, which is looser than the default. Each energy had the default, and the program's search for lower electronic states.", "PBEsol": "Converged in the same way at its own lattice constant (-0.4%), with a cutoff of 420 eV. Its points began at r²SCAN+rVV10's, and it had no search of its own for other sites or paths.", "RPBE": "Converged in the same way at its own lattice constant (+1.4%), with a cutoff of 420 eV. Its points began at r²SCAN+rVV10's, and it had no search of its own for other sites or paths.", "search": "The learned potential PET-MAD-S v1.6.0 and then PET-OMAD-S v1.0.0, corrected to this case's 10 r²SCAN+rVV10 points, proposed the structures. From 6 unlike places it found 1 site and traced 2 paths between sites, and 1 exchange with one surface atom, of which DFT followed the lowest if it came within about 0.6 eV of the hops. Every energy here is DFT's, but which sites a saddle joins, and the stability of each point in other directions, rest on that corrected potential. An exchange that DFT didn't follow can still end far below the adatom's lowest site.", "left_out": "The energies have no zero-point or thermal part, and no spin–orbit coupling. The cell is neutral, and the surface has no defects but those named."}, "known_errors": ["Against 87 measured barriers on flat faces, mostly of metals, r²SCAN+rVV10's median error is 26% (0.08 eV), more often too high than too low, which misses our mark of 20%. Between cases that share an adatom or a substrate and differ by over 0.1 eV, it has the right order in 169 of 186 pairs, with a mean error of 47% of the mean difference. The measurements have errors too, and those of different laboratories sometimes differ severalfold. On the 67 that all three have, the median errors are 25% in r²SCAN+rVV10, 26% in PBEsol and 19% in RPBE.", "Against 26 measured adsorption energies of metal atoms, nearly all on metals, r²SCAN+rVV10's median error is 26% (0.53 eV; always guessing the measured median gives 15%), and it binds too strongly in 21. That misses our mark of 10%.", "A harder search from other starts, begun on another potential, was made for 24 random cases of this sort. It changed none of 31 barriers by over 0.03 eV, and 2 more had a value in only one of the searches. Rearranged structures are only met by chance, and it met one over 0.1 eV below the usual search's lowest in 1 of those cases. In one its lowest site was 1.6 eV (20%) higher.", "In 15 random cases on flat metals, two more layers with a finer k-mesh and more vacuum changed barriers by a mean of 0.01 eV (2% of their mean size) and at most 0.03 eV, and adsorption energies by a mean of 0.04 eV (1% or less of their mean size) and at most 0.14 eV. In 1 case the larger cell gave no barrier. In one more the two cells' lowest sites were unlike structures, 2.8 eV apart.", "In 11 random cases on flat metals, a wider cell changed barriers by a mean of 0.01 eV (3% of their mean size) and at most 0.07 eV, and adsorption energies by a mean of 0.04 eV (1% of their mean size) and at most 0.11 eV. In one more the two cells' lowest sites were unlike structures, 1.1 eV apart."], "meanings": "An adsorption energy is from the clean slab and the free atom, and is negative where the atom binds. A barrier for hopping is the highest saddle on the lowest route that was found from the adatom's lowest site to a copy of it, less that site's energy. A structure counts as rearranged, and not as a site, if an atom of the slab has left its place, or if the adatom lies over 2 Å below where it would touch the slab from above (by covalent radii).", "energies_eV": {"barrier for hopping, in the easiest direction": {"r²SCAN+rVV10": 0.676, "PBEsol": 0.67, "RPBE": 0.649}, "adsorption energy": {"r²SCAN+rVV10": -6.925, "PBEsol": -7.766, "RPBE": -6.422}}, "agreement_between_methods": ["The barrier for hopping spans 0.027 eV among these 3 methods, or 4% of their mean size.", "The adsorption energy spans 1.344 eV among these 3 methods, or 19% of their mean size.", "They agree on the sign of each energy that more than one of them gives."], "rates_per_second": {"about": "At 25, 100, 250 and 400 °C, for crossing one copy of that saddle from the site that its barrier counts from, by transition-state theory with no tunnelling or recrossing. Every method takes r²SCAN+rVV10's prefactors, which treat the adatom alone, on a held slab, as a quantum harmonic oscillator. The prefactors haven't been checked against measurements, and an error of 0.1 eV in a barrier changes a rate 49-fold at 25 °C and 5.6-fold at 400 °C.", "hopping, in the easiest direction": {"prefactor": "1.7e12, 1.7e12, 1.7e12, 1.7e12 (from vibrations of 1.6, 4.4 and 6.8 THz at the site, and 4.2 and 7.0 THz across the saddle)", "r²SCAN+rVV10": "6.3e0, 1.2e3, 5.1e5, 1.4e7", "PBEsol": "7.9e0, 1.5e3, 5.9e5, 1.6e7", "RPBE": "1.8e1, 2.9e3, 9.3e5, 2.3e7", "fastest_over_slowest": "2.9, 2.3, 1.8, 1.6"}}, "routes_in_r²SCAN+rVV10": {"barrier for hopping, in the easiest direction": "Routes of this height span the whole plane. On the corrected potential one of them has 1 move, of 2.9 Å, and advances by (-2.9, 0.0) Å."}, "sites_and_saddles_in_r²SCAN+rVV10": {"lowest site": {"place": "a long bridge (the lattice's own site)", "nearest_neighbours_A": "2 Ta at 2.41, 2 Ta at 2.79", "height_over_the_clean_slab's_outermost_atom_A": 1.7, "most_displaced_atom_of_the_slab": "Ta, by 0.12 Å", "adatom's_Bader_charge_e": -1.0, "adatom's_Hirshfeld_moment_muB": 0.0, "change_in_the_work_function_eV": -0.28, "atoms_around_the_adatom_A": "Ru 0.00 0.00 0.00; Ta -0.97 -1.38 -1.73; Ta 0.97 1.38 -1.73; Ta 1.88 -1.33 -1.59; Ta -1.88 1.33 -1.59; Ta 0.00 0.00 -3.99"}, "saddle of the hop": {"energy_over_the_lowest_site_eV": 0.676, "place": "a short bridge", "nearest_neighbours_A": "2 Ta at 2.36", "height_over_the_clean_slab's_outermost_atom_A": 1.78, "most_displaced_atom_of_the_slab": "Ta, by 0.19 Å", "adatom's_Bader_charge_e": -0.91, "adatom's_Hirshfeld_moment_muB": 0.0, "change_in_the_work_function_eV": -0.27, "adatom's_rough_share_of_the_motion_along_the_path": 0.93, "atoms_around_the_adatom_A": "Ru 0.00 0.00 0.00; Ta 0.55 -1.42 -1.81; Ta -0.55 1.42 -1.81; Ta -2.26 -1.25 -1.66; Ta 2.25 1.25 -1.66; Ta 3.42 -1.37 -1.75; Ta -3.42 1.37 -1.75"}}, "clean_surface": {"work_function_eV": {"r²SCAN+rVV10": 4.99, "PBEsol": 4.88, "RPBE": 4.65}, "top_layer's_d_band_centre_from_the_Fermi_level_eV": {"r²SCAN+rVV10": {"Ta": 1.23}}}, "free_atom": {"moment_muB": {"r²SCAN+rVV10": 4.0, "PBEsol": 4.0, "RPBE": 4.0}}, "run_times": ["r²SCAN+rVV10 relaxation of a bulk metal in the DFT code (1 atoms): 12 s on 8 vCPUs (AMD EPYC).", "r²SCAN+rVV10 relaxation of a clean slab (64 atoms): 846 s on 16 vCPUs (AMD EPYC).", "search for sites and paths on the learned potential PET-MAD-S v1.6.0 (65 atoms): 193 s on 8 vCPUs (AMD EPYC).", "r²SCAN+rVV10 single points that steer the search in the DFT code, 3 runs (65 atoms): 67 to 448 s each on 16 vCPUs (AMD EPYC).", "search for sites and paths on the learned potential PET-OMAD-S v1.0.0, corrected to the DFT points so far, 3 runs (65 atoms): 76 to 122 s each on 8 vCPUs (AMD EPYC, Intel Xeon).", "r²SCAN+rVV10 points that settle a minimum, and its search for lower states, in the DFT code (65 atoms): 1,055 s on 16 vCPUs (AMD EPYC).", "r²SCAN+rVV10 points that settle a saddle, and its search for lower states, in the DFT code (65 atoms): 1,090 s on 16 vCPUs (AMD EPYC).", "r²SCAN+rVV10 single point of a clean slab, with the search for lower states, in the DFT code (64 atoms): 767 s on 16 vCPUs (AMD EPYC).", "r²SCAN+rVV10 states of a free atom in the DFT code (1 atoms): 40 s on 8 vCPUs (AMD EPYC).", "r²SCAN+rVV10 single points for the adatom's vibrations in the DFT code, 2 runs (65 atoms): 311 to 350 s each on 16 vCPUs (AMD EPYC).", "PBEsol relaxation of a bulk metal in the DFT code (1 atoms): 8 s on 8 vCPUs (AMD EPYC).", "PBEsol relaxation of a clean slab, 2 runs (64 atoms): 30 to 420 s each on 16 vCPUs (AMD EPYC).", "PBEsol single point of a clean slab, with the search for lower states, in the DFT code (64 atoms): 391 s on 16 vCPUs (AMD EPYC).", "PBEsol states of a free atom in the DFT code (1 atoms): 14 s on 8 vCPUs (AMD EPYC).", "PBEsol points that settle a minimum, and its search for lower states, in the DFT code (65 atoms): 376 s on 16 vCPUs (AMD EPYC).", "PBEsol points that settle a saddle, and its search for lower states, in the DFT code (65 atoms): 479 s on 16 vCPUs (AMD EPYC).", "RPBE relaxation of a bulk metal in the DFT code (1 atoms): 9 s on 8 vCPUs (AMD EPYC).", "RPBE relaxation of a clean slab, 2 runs (64 atoms): 38 to 529 s each on 16 vCPUs (AMD EPYC).", "RPBE single point of a clean slab, with the search for lower states, in the DFT code (64 atoms): 413 s on 16 vCPUs (AMD EPYC).", "RPBE states of a free atom in the DFT code (1 atoms): 16 s on 8 vCPUs (AMD EPYC).", "RPBE points that settle a minimum, and its search for lower states, in the DFT code (65 atoms): 537 s on 16 vCPUs (AMD EPYC).", "RPBE points that settle a saddle, and its search for lower states, in the DFT code (65 atoms): 520 s on 16 vCPUs (AMD EPYC)."]}